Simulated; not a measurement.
{"formula": "Rh4Si3Sb", "space_group": "Pm", "property": "orbital make-up of the electronic states", "method": {"name": "r²SCAN, with Löwdin's projections of the states", "program": "our DFT code", "known_error": "In our tests on 61 crystals, our DFT code and VASP agreed within 0.05 eV on a centre and 1 point on a share nine times in ten, but another choice of orbitals often changes a share by 10 to 60% of itself, and typically moves a centre by 0.1 eV, or by 0.3 for an early metal's d and 0.7 for a metal's p."}, "notes": ["Our DFT code projects the states on free atoms' orbitals, made orthogonal by Löwdin's method, and our own script averages over energy, so counts and shares are approximate.", "A shell's centre is the mean energy of the middle 80% of its filled states, over all its element's atoms, and its marks are the means around their 10% and 90% points. Its count includes its share of the bonds, so a formally empty shell has one too.", "Energies are from the Fermi level, and states are counted down to −12 eV, or −17 for Si 3p, Sb 5s and Sb 5p. A shell may have gaps between its marks, so its centre is a mean and needn't be a level. Weight in a distant band can pull a mark far out, and the centre too.", "Densities of states are of both spins, and are converged to about 5%, except beside narrow peaks and in dips. Those at the Fermi level are averaged over about 0.1 eV, so beside a steep edge they take in its tail.", "The rest of the states lies in shells that aren't named, such as most elements' outer s, or in no orbital, as between the atoms. Most metals' empty p shells aren't projected on, so their neighbours' counts and shares take in part of that weight.", "These states are calculated without spin–orbit coupling, which would split Sb 5p."], "structure": {"cell": {"a": 5.575, "b": 3.4, "c": 6.38, "beta": 90.52}, "sites": [["Rh", "1a", 0, 0, 0], ["Rh", "1a", 0.4812, 0, 0.8792], ["Rh", "1b", 0.0046, 0.5, 0.3753], ["Rh", "1b", 0.4961, 0.5, 0.4509], ["Si", "1a", 0.202, 0, 0.586], ["Si", "1a", 0.678, 0, 0.2394], ["Si", "1b", 0.3105, 0.5, 0.1034], ["Sb", "1b", 0.8173, 0.5, 0.7464]], "relaxed_in": "r²SCAN", "starting_structure": "a calculated one from the Open Quantum Materials Database"}, "values": {"filled_shells": {"Rh 4d": {"electrons_per_atom": 8.4, "centre_eV": -3.0, "lower_mark_eV": -5.5, "upper_mark_eV": -1.1}, "Si 3p": {"electrons_per_atom": 2.6, "centre_eV": -3.89, "lower_mark_eV": -7.3, "upper_mark_eV": -1.0}, "Sb 5s": {"electrons_per_atom": 1.5, "centre_eV": -10.3, "lower_mark_eV": -12.1, "upper_mark_eV": -4.5}, "Sb 5p": {"electrons_per_atom": 3.1, "centre_eV": -4.35, "lower_mark_eV": -7.6, "upper_mark_eV": -1.1}}, "states_at_the_fermi_level_per_eV_per_atom": 0.2, "mean_states_per_eV_per_atom_in_ranges_from_the_fermi_level": {"−1.5 to 0 eV": 0.68, "−0.3 to 0 eV": 0.28, "0 to 0.3 eV": 0.16, "0 to 1.5 eV": 0.25}, "shares_at_the_fermi_level_percent": {"Rh 4d": 54, "Si 3p": 25, "Sb 5p": 9, "Sb 5s": 1, "the rest": 10}, "states_at_the_fermi_level_per_eV_per_atom_of_its_element": {"Rh 4d": 0.22, "Si 3p": 0.13, "Sb 5s": 0.018, "Sb 5p": 0.15}}, "ground_state": {"method": "r²SCAN", "program": "our DFT code", "energy_above_hull_meV_per_atom": 74, "magnetic_order": "none"}, "notes_on_the_results": {"notes": ["Within 1.5 eV of the Fermi level the density of states, per eV and atom and averaged over about 0.1 eV, is highest (1.12) at the lower end of that range. Within 1.5 eV of the Fermi level it is lowest (0.15) at +0.30 eV."]}, "run_times": {"this_property": ["Our DFT code, r²SCAN single point with density of states (8 atoms, 420 k-points, 2,508-point k-mesh for the density of states): 48 s on 16 vCPUs (AMD EPYC)."]}}